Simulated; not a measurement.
{"formula": "YRh5InAs2", "space_group": "P4/mmm", "property": "orbital make-up of the electronic states", "method": {"name": "r²SCAN, with Löwdin's projections of the states", "program": "our DFT code", "known_error": "In our tests on 61 crystals, our DFT code and VASP agreed within 0.05 eV on a centre and 1 point on a share nine times in ten, but another choice of orbitals often changes a share by 10 to 60% of itself, and typically moves a centre by 0.1 eV, or by 0.3 for an early metal's d and 0.7 for a metal's p."}, "notes": ["Our DFT code projects the states on free atoms' orbitals, made orthogonal by Löwdin's method, and our own script averages over energy, so counts and shares are approximate.", "A shell's centre is the mean energy of the middle 80% of its filled states, over all its element's atoms, and its marks are the means around their 10% and 90% points. Its count includes its share of the bonds, so a formally empty shell has one too.", "Energies are from the Fermi level, and states are counted down to −12 eV, or −17 for Y 4d, In 5s, In 5p, As 4s and As 4p. A shell may have gaps between its marks, so its centre is a mean and needn't be a level. Weight in a distant band can pull a mark far out, and the centre too.", "Densities of states are of both spins, and are converged to about 5%, except beside narrow peaks and in dips. Those at the Fermi level are averaged over about 0.1 eV, so beside a steep edge they take in its tail.", "The rest of the states lies in shells that aren't named, such as most elements' outer s, or in no orbital, as between the atoms. Most metals' empty p shells aren't projected on, so their neighbours' counts and shares take in part of that weight.", "The d shell of Y is wide enough to take in part of the neighbours' states, so its weight in the filled states and at the Fermi level can be too high.", "These states are calculated without spin–orbit coupling, which would split In 5p."], "values": {"filled_shells": {"Y 4d": {"electrons_per_atom": 1.9, "centre_eV": -3.3, "lower_mark_eV": null, "upper_mark_eV": -0.9}, "Rh 4d": {"electrons_per_atom": 8.3, "centre_eV": -2.54, "lower_mark_eV": -4.9, "upper_mark_eV": -0.7}, "In 5s": {"electrons_per_atom": 1.1, "centre_eV": -6.21, "lower_mark_eV": -7.6, "upper_mark_eV": -1.1}, "In 5p": {"electrons_per_atom": 2.1, "centre_eV": -3.42, "lower_mark_eV": -5.6, "upper_mark_eV": -1.3}, "As 4s": {"electrons_per_atom": 1.5, "centre_eV": -12.62, "lower_mark_eV": -13.9, "upper_mark_eV": -7.3}, "As 4p": {"electrons_per_atom": 3.4, "centre_eV": -5.05, "lower_mark_eV": -7.1, "upper_mark_eV": -1.5}}, "states_at_the_fermi_level_per_eV_per_atom": 0.54, "mean_states_per_eV_per_atom_in_ranges_from_the_fermi_level": {"−1.5 to 0 eV": 0.94, "−0.3 to 0 eV": 0.68, "0 to 0.3 eV": 0.47, "0 to 1.5 eV": 0.46}, "shares_at_the_fermi_level_percent": {"Rh 4d": 82, "As 4p": 7, "Y 4d": 3, "In 5s": 2, "In 5p": 1, "As 4s": 1, "the rest": 5}, "states_at_the_fermi_level_per_eV_per_atom_of_its_element": {"Y 4d": 0.12, "Rh 4d": 0.79, "In 5s": 0.097, "In 5p": 0.057, "As 4s": 0.013, "As 4p": 0.17}}, "structure": {"cell": {"a": 4.144, "c": 8.614}, "sites": [["Y", "1a", 0, 0, 0], ["Rh", "1d", 0.5, 0.5, 0.5], ["Rh", "4i", 0, 0.5, 0.2801], ["In", "1b", 0, 0, 0.5], ["As", "2h", 0.5, 0.5, 0.1456]], "relaxed_in": "r²SCAN", "starting_structure": "a calculated one from the Alexandria database"}, "ground_state": {"method": "r²SCAN", "program": "our DFT code", "energy_above_hull_meV_per_atom": 53, "magnetic_order": "none"}, "notes_on_the_results": {"notes": ["Part of Y 4d lies far down, among the s bands, which pull its lower mark down to −9.0 eV, so that isn't given as a value.", "Within 1.5 eV of the Fermi level the density of states, per eV and atom and averaged over about 0.1 eV, is highest (1.38) at −0.80 eV. Within 1.5 eV of the Fermi level it is lowest (0.26) at +0.80 eV."]}, "run_times": {"this_property": ["Our DFT code, r²SCAN single point with density of states (9 atoms, 324 k-points, 2,048-point k-mesh for the density of states): 24 s on 16 vCPUs (AMD EPYC)."]}}